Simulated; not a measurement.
{"formula": "C6H5N3O4", "space_group": "P-1", "property": "effective masses", "method": {"name": "r²SCAN+rVV10 without spin–orbit coupling or phonons, as the bare bands' conductivity masses, averaged over each edge's carriers at 300 K", "program": "The DFT code and BoltzTraP2 26.3.1"}, "notes": ["A carrier's mass is the harmonic mean over directions.", "The distance to the next band is the least at one k-point, among the states within 0.1 eV of the edge.", "A density-of-states mass gives the effective density of states at 300 K, and can lie under the conductivity mass where a band isn't parabolic.", "Values are capped at 50 mₑ. A heavier mass is only rough, and the interpolation's noise can make it far too light.", "Coordinates of k are in the reciprocal axes of the conventional cell.", "The remaining notes are on the crystal's structure and ground state.", "In a crystal of molecules, the gap in r²SCAN+rVV10 was typically 35 to 45% narrower than by G₀W₀ in our tests."], "values": {"electron_mass_mₑ": 13, "electron_masses_by_direction_mₑ": {"at 25° from [1−11]": 9.1, "at 14° from [10−1]": 15, "at 8° from b": 21}, "electron_density_of_states_mass_mₑ": 8.8, "effective_density_of_conduction_states_at_300_K_per_cm3": 6.5e+20, "conduction_bottom_at": "zone-boundary point k = (0.5, 0.5, 0)", "distance_to_the_next_conduction_band_eV": 0.0, "hole_mass_mₑ": 15, "hole_masses_by_direction_mₑ": {"at 20° from [1−10]": 8.6, "at 9° from [11−1]": 14, "at 20° from [101]": "over 50"}, "hole_density_of_states_mass_mₑ": 9.4, "effective_density_of_valence_states_at_300_K_per_cm3": 7.2e+20, "valence_top_at": "zone-boundary point k = (0.5, 0.5, 0)", "distance_to_the_next_valence_band_eV": 0.07}, "structure": {"cell": {"a": 6.786, "b": 7.683, "c": 13.756, "alpha": 83.5, "beta": 79.36, "gamma": 82.21}, "sites": [["C", "2i", 0.1437, 0.0145, 0.28], ["C", "2i", 0.169, 0.9874, 0.3789], ["C", "2i", 0.1802, 0.8777, 0.2185], ["C", "2i", 0.2288, 0.8194, 0.4184], ["C", "2i", 0.2423, 0.7101, 0.2573], ["C", "2i", 0.2452, 0.3379, 0.7793], ["C", "2i", 0.26, 0.3266, 0.8802], ["C", "2i", 0.2633, 0.6801, 0.3574], ["C", "2i", 0.2832, 0.188, 0.7292], ["C", "2i", 0.3131, 0.1634, 0.9312], ["C", "2i", 0.3415, 0.0282, 0.7801], ["C", "2i", 0.3569, 0.0142, 0.8801], ["H", "2i", 0.1437, 0.5944, 0.8846], ["H", "2i", 0.1427, 0.0972, 0.4241], ["H", "2i", 0.1581, 0.9015, 0.1421], ["H", "2i", 0.2007, 0.4638, 0.7405], ["H", "2i", 0.2709, 0.6015, 0.2107], ["H", "2i", 0.2513, 0.7972, 0.4946], ["H", "2i", 0.2716, 0.1949, 0.6515], ["H", "2i", 0.3158, 0.1538, 1.0097], ["H", "2i", 0.3862, 0.4173, 0.3384], ["H", "2i", 0.395, 0.8862, 0.918], ["O", "2i", 0.009, 0.204, 0.1613], ["O", "2i", 0.0743, 0.3149, 0.2883], ["O", "2i", 0.184, 0.5143, 0.5482], ["O", "2i", 0.1984, 0.6804, 0.0279], ["O", "2i", 0.3166, 0.8753, 0.6495], ["O", "2i", 0.3242, 0.2661, 0.4899], ["O", "2i", 0.3384, 0.4132, 0.0619], ["O", "2i", 0.4767, 0.7389, 0.7639], ["N", "2i", 0.0729, 0.1894, 0.2413], ["N", "2i", 0.2088, 0.4858, 0.9228], ["N", "2i", 0.2527, 0.5265, 0.0092], ["N", "2i", 0.2746, 0.4263, 0.4815], ["N", "2i", 0.3318, 0.5076, 0.3891], ["N", "2i", 0.3807, 0.8715, 0.7273]], "relaxed_in": "r²SCAN+rVV10", "starting_structure": "a measured one from the Crystallography Open Database"}, "ground_state": {"method": "r²SCAN+rVV10", "program": "dft", "energy_above_hull_meV_per_atom": 564, "magnetic_order": "none"}, "notes_on_the_results": {"notes": ["Holes, whose edge lies at the zone-boundary point k = (0.5, 0.5, 0): 8.60 mₑ at 20° from [1−10], 14.1 at 9° from [11−1] and 57 at 20° from [101], with a harmonic mean of 14.6. Their density-of-states mass, with all bands and valleys, is 9.41 mₑ. At the edge's own wavevector, the next band lies 0.18 eV lower. Among the states within 0.1 eV of the edge, that vertical distance falls to about 0.07 eV."], "on_the_method": {"known_error": "We have no test on crystals of molecules or on bands as narrow as its electrons' and holes', whose masses depend strongly on the functional, and whose real carriers often hop as small polarons."}}, "run_times": {"this_property": ["r²SCAN+rVV10 single point with band energies, 5 runs (72 atoms, 18 k-points): from 23 s (bands at 1 k-point) to 3.4 min (bands at 320 k-points) on 16 vCPUs (Intel Xeon), summing to 8.1 min.", "BoltzTraP2, band interpolation and Boltzmann transport (72 atoms, 8 bands, 282 irreducible k-points): 3 s on 4 vCPUs (AMD EPYC).", "Together these used 2.2 vCPU-hours."]}}